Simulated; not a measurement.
{"formula": "C16H12CoN2O4", "space_group": "Cc", "property": "relaxed structure and formation energy", "method": {"name": "r²SCAN+rVV10", "program": "dft", "known_error": "On molecular and organic crystals with hydrogen in our tests, none with a Hubbard U, it put 14 formation energies 0.1 eV per atom below their measured enthalpies, and made volumes 5% too small, on average. Its competing phases and elements may have used any of our builds. Put on one zero, their energies agreed within 0.13 meV per atom in nine of ten, but about one magnetic run in fifty ended in another state."}, "notes": ["The hull is built from a list of measured and predicted phases of these elements, in the same method. Most of those were relaxed by a learned potential and then loosely by DFT, which in a few left the potential's cell as it was.", "In our tests the cohesive energies of 22 transition metals missed by 0.4 eV per atom on average, and a compound carries its elements' errors in proportion.", "The formation energy leaves out zero-point energy, which matters with so much hydrogen.", "An organic compound can lie far above the hull and still keep, since its bonds change only over high barriers.", "The groups are judged by their atoms' distances, and leave out bonds to metals.", "A label such as N1 counts that element's sites, in the structure's order.", "The formation energy is relative to N₂ molecules, H₂ molecules, ferromagnetic fcc Co (lower in r²SCAN+rVV10 than its usual form), graphite and O₂ molecules.", "Our list of phases has no other structure of this formula, so none was compared.", "Without a U, the gap in r²SCAN+rVV10 of a compound with moments on an open d shell can be several times too narrow.", "r²SCAN+rVV10 can choose the wrong magnetic order, or give one to a crystal that really has none."], "caution": "Some of these results are doubtful; see the notes after them.", "structure": {"cell": {"a": 9.818, "b": 22.293, "c": 8.709, "beta": 129.34}, "sites": [["N", "4a", 0.0053, 0.0535, -0.0133], ["N", "4a", 0.1777, 0.3644, 0.2995], ["H", "4a", 0.0232, 0.473, 0.219], ["H", "4a", 0.1038, 0.2874, 0.8015], ["H", "4a", 0.0841, 0.3009, 0.0786], ["H", "4a", 0.1145, 0.088, 0.6558], ["H", "4a", 0.119, 0.1315, 0.148], ["H", "4a", 0.1585, 0.3579, 0.6715], ["H", "4a", 0.2547, 0.4232, 0.5258], ["H", "4a", 0.3322, 0.0797, 0.4698], ["H", "4a", 0.3373, 0.0918, 0.0136], ["H", "4a", 0.4081, 0.4717, 0.8477], ["H", "4a", 0.4528, 0.2966, 0.9469], ["H", "4a", 0.4808, 0.2688, 0.703], ["Co", "4a", 0.3198, 0.4027, 0.2336], ["C", "4a", 0.0156, 0.244, 0.5337], ["C", "4a", 0.0436, 0.2484, 0.7054], ["C", "4a", 0.041, 0.2732, 0.2805], ["C", "4a", 0.0651, 0.2874, 0.453], ["C", "4a", 0.0955, 0.4429, 0.882], ["C", "4a", 0.0985, 0.3121, 0.2091], ["C", "4a", 0.1223, 0.0394, 0.6609], ["C", "4a", 0.1232, 0.0829, 0.1592], ["C", "4a", 0.1412, 0.3433, 0.5413], ["C", "4a", 0.1955, 0.3797, 0.4613], ["C", "4a", 0.244, -0.0095, 0.3409], ["C", "4a", 0.2416, 0.0534, 0.3365], ["C", "4a", 0.361, 0.0438, 0.0228], ["C", "4a", 0.4887, 0.3003, 0.2716], ["C", "4a", 0.4912, 0.0203, 0.2004], ["C", "4a", 0.5059, 0.5067, 0.4894], ["O", "4a", 0.0672, 0.3884, 0.8803], ["O", "4a", 0.2174, 0.4705, 0.045], ["O", "4a", 0.422, 0.3475, 0.1603], ["O", "4a", 0.5057, 0.2944, 0.4248]], "relaxed_in": "r²SCAN+rVV10", "before_relaxation": {"source": "a measured one from the Crystallography Open Database", "space_group": "Cc", "cell": {"a": 11.691, "b": 21.01, "c": 8.529, "beta": 130.69}, "sites": [["N", "4a", 0, 0.0642, 0], ["N", "4a", 0.1977, 0.3561, 0.3112], ["H", "4a", 0.0045, 0.4657, 0.2275], ["H", "4a", 0.0513, 0.2841, 0.7358], ["H", "4a", 0.0838, 0.2975, 0.0722], ["H", "4a", 0.1091, 0.0752, 0.7056], ["H", "4a", 0.1277, 0.14, 0.14], ["H", "4a", 0.18, 0.3473, 0.6738], ["H", "4a", 0.2847, 0.4047, 0.5644], ["H", "4a", 0.3305, 0.0906, 0.4397], ["H", "4a", 0.3571, 0.0781, 0.0385], ["H", "4a", 0.4118, 0.4784, 0.9146], ["H", "4a", 0.4666, 0.2987, 0.9253], ["H", "4a", 0.4806, 0.2645, 0.6737], ["Co", "4a", 0.3139, 0.394, 0.2247], ["C", "4a", 0.0103, 0.2391, 0.5021], ["C", "4a", 0.0097, 0.247, 0.6545], ["C", "4a", 0.0433, 0.2699, 0.2571], ["C", "4a", 0.0716, 0.2826, 0.4388], ["C", "4a", 0.1014, 0.4494, 0.8975], ["C", "4a", 0.106, 0.3069, 0.1973], ["C", "4a", 0.1156, 0.0309, 0.6968], ["C", "4a", 0.1235, 0.0959, 0.1542], ["C", "4a", 0.1614, 0.3354, 0.5527], ["C", "4a", 0.2225, 0.3698, 0.4847], ["C", "4a", 0.243, 0.0013, 0.3582], ["C", "4a", 0.2459, 0.0665, 0.3342], ["C", "4a", 0.3665, 0.0335, 0.0443], ["C", "4a", 0.4428, 0.303, 0.1986], ["C", "4a", 0.4883, 0.0099, 0.2173], ["C", "4a", 0.4976, 0.4985, 0.5223], ["O", "4a", 0.0842, 0.391, 0.8894], ["O", "4a", 0.2171, 0.4764, 0.063], ["O", "4a", 0.3941, 0.3538, 0.0954], ["O", "4a", 0.4358, 0.2935, 0.3359]]}}, "values": {"formation_energy_eV_per_atom": -0.21, "energy_above_hull_meV_per_atom": 224, "cohesive_energy_eV_per_atom": 5.28, "band_gap_eV": 1.25, "gap_is_direct": false, "least_direct_gap_eV": 1.27, "density_g_per_cm3": 1.6, "volume_Å3_per_atom": 10.53, "magnetic_order": "ferromagnetic", "kind_of_order_is_decided_in_this_method": false, "net_moment_μB_per_formula_unit": 3.0, "covalent_groups_of_non_metals_per_formula_unit": {"C8H6NO2": 2}, "dimensions_of_bonding": 3, "is_polar": true, "nearest_neighbours_Å": {"H–C": 1.08, "C–O": 1.24, "C–C": 1.34, "N–C": 1.34, "Co–O": 1.94}, "neighbours": {"N1 and N2": "2 C at 1.34 to 1.35 Å (118° apart) and 1 Co at 2.01 Å", "H1, H2, H3, H4, H5, H6, H7, H8, H9, H10, H11 and H12": "1 C at 1.08 to 1.09 Å", "Co": "3 O (1 at 1.94, 1 at 1.97 and 1 at 2.46 Å) and 2 N at 2.01 Å [1 more O at 2.84 Å]", "C1, C2, C3, C7, C9, C12, C13 and C15": "1 H at 1.08 to 1.09 Å and 2 C at 1.34 to 1.48 Å (C–C–C 119 to 127°)", "C4 and C11": "3 C at 1.40 to 1.45 Å", "C5 and C14": "2 O at 1.24 to 1.29 Å (121 to 124° apart) and 1 C at 1.47 to 1.48 Å", "C6, C8, C10 and C16": "1 H at 1.08 to 1.09 Å, 1 N at 1.34 to 1.35 Å and 1 C at 1.38 Å (N–C–C 122 to 123°)", "O1": "1 C at 1.24 Å and 1 Co at 2.46 Å (C–O–Co 79°)", "O2 and O3": "1 C at 1.29 Å and 1 Co at 1.94 to 1.97 Å (C–O–Co 100 to 113°)", "O4": "1 C at 1.24 Å"}, "shortest_distances_of_other_pairs_Å": {"Co–C": 2.55}, "lowest_mixture_of_other_formulas": [{"formula": "C", "share_of_atoms": 0.443}, {"formula": "(NH4)2CO3·H2O", "space_group": "Pnma", "share_of_atoms": 0.243, "formation_energy_eV_per_atom": -0.855, "structure_is_from": "OQMD"}, {"formula": "NH3·H2O", "space_group": "Pbca", "share_of_atoms": 0.2, "formation_energy_eV_per_atom": -0.675}, {"formula": "H2O", "space_group": "R-3", "share_of_atoms": 0.086, "formation_energy_eV_per_atom": -1.067, "structure_is_from": "the Materials Project"}, {"formula": "Co", "share_of_atoms": 0.029}], "energy_above_that_mixture_meV_per_atom": 224}, "measured": ["The calculation began from the structure of COD 4121600 (Elsaidi et al., Journal of the American Chemical Society, 2014, doi:10.1021/ja500005k)."], "notes_on_the_results": {"notes": ["DFT reaches this structure both by itself and after a learned potential has taken the relaxation's first steps. No distortion of lower symmetry was looked for, except any that an order of spins or orbitals brings, so the crystal may be unstable against one.", "The lowest orders that were compared lie within 1 meV per magnetic atom of each other, so in this method the crystal would order only below about 10 K, if at all, unless other pairs of spins couple more strongly.", "The crystal's relaxation moved far from the starting structure.", "Its volume ends 7% smaller and its cell's a ends 16% shorter than in the measured structure from which it began.", "The magnetic order is undecided, since the lowest states are too close to rank with confidence.", "The gap depends on the order: in r²SCAN+rVV10 and on the same k-points, another state, with opposed spins and no net moment, has a gap that is 0.17 eV wider.", "The band gap is indirect, from a point near k = (0.2, 1, 0.18) to Γ. Both edges of the gap belong to the minority spin. The least direct gap within one spin lies at Γ. Here k is in the reciprocal axes of the conventional cell."]}, "run_times": {"relaxation_and_ground_state": ["The learned potential PET-OMat, first guess at the structure, which DFT may not use (70 atoms): 27 s on 4 vCPUs (AMD EPYC).", "r²SCAN+rVV10 single point, 24 runs: from 11 s (70 atoms, 12 k-points, light settings) to 2.5 min (140 atoms, 30 k-points, spin-polarised) on 16 vCPUs (AMD EPYC), summing to 16 min.", "r²SCAN+rVV10 relaxation, 6 runs (70 atoms, spin-polarised): from 22 s (12 k-points, 2 steps) to 3.0 min (16 k-points, 18 steps) on 16 vCPUs (AMD EPYC), summing to 8.1 min.", "r²SCAN+rVV10 single point with band energies, 2 runs (70 atoms, 60 k-points, spin-polarised): 1.8 min (bands at 33 k-points) and 2.1 min (bands at 57 k-points) on 16 vCPUs (AMD EPYC).", "Together these used 7.5 vCPU-hours."]}}